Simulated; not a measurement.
{"property": "migration barrier of a dopant or an impurity", "host": "BN", "host_structure": "zinc-blende", "guest": "Si", "defect": "interstitial Si", "charge": 0, "unpaired_electrons": 0, "choice_of_charge": "A rough first look in r²SCAN tried the charges +4, +2 and 0. This one was taken as the lowest of those over part of the gap. It needn't be the stable one at a given Fermi level.", "definition": "The highest point of the lowest path that was found on which the guest can travel without end in at least one direction, counted from the defect's lowest form (a form is a relaxed local minimum), at a fixed charge and spin. As for diffusion in equilibrium, the path needn't pass through that form, though a guest that starts there has to get out of it first. The guest may take a host atom's site while that atom stays beside it (within 3.3 Å for the lowest form, unless the path has a lower one, and about 4.7 Å on the way, or 0.3 Å more in the larger cell). It leaves out the energy to form the defect, and any trapping at others.", "method": "Plane-wave PAW DFT in our DFT code, on the host's r²SCAN lattice, with the supercell fixed and all atoms free. Forms were relaxed from many starts and joined by climbing-image elastic bands, in r²SCAN at 420 eV, in 128 sites with one mean-value k-point. The search then went on from its low forms and hops in 432 sites with the Γ point. In all it took 170 relaxations and 175 bands in r²SCAN. r²SCAN's barrier is from single points on the deciding structures, at 520 eV with one mean-value k-point. HSE06's adds to each of those the change from r²SCAN to HSE06 in the 128-site cell, where both relaxed the forms and the bands. HSE06 had no search of its own. The barrier has no spin polarisation. Single points at 420 eV, with the searches' k-points, then tested the lowest form and the highest saddle against r²SCAN's triplet and, if that lay under 2.5 eV above, against a start with opposite spins. Warnings about magnetism can come from those. There is no zero-point, thermal, spin–orbit or added dispersion term.", "known_errors": "Against measured barriers of interstitials, r²SCAN missed 13 in covalent semiconductors, mostly silicon, by 0.11 eV on average (at worst 0.75 too low); 5 of H, Li and He in TiO₂, SnO₂ and In₂O₃ by 0.42 eV on average (at worst 1.15 too low); and 10 loosely measured ones, most in nitrides, by 0.43 eV on average (at worst 1.15 too low). HSE06 did about as well. None was of a halogen or in HfO₂, ZrO₂ or Al₂O₃, and a measured barrier can include trapping or be along a harder direction. The search can miss a lower form or path. A second one, with other random starts and twice the effort, moved 3 of 97 barriers by over 0.1 eV. VASP, on the same structures, came within 0.02 eV of 18 r²SCAN barriers of closed-shell defects in hosts with a gap, on average, and 0.11 at worst.", "doubts": ["Some of these results are doubtful; see the notes after them."], "migration_barrier_eV": {"r2SCAN": 5.8, "HSE06": 5.92}, "r2SCAN_barrier_is_for_travel": "in all three dimensions", "directions": {"about": "These are r²SCAN's as relaxed, and those by extent count from form A. Directions and planes are in the conventional cell, and stand for their equivalents, which together may span more dimensions than one path does. All but the lowest had a lighter search, and so are upper bounds.", "r2SCAN_barriers_by_extent_of_travel_eV": {"in all three dimensions": 5.8}, "if_it_never_rests_on_a_host_site": {"r2SCAN_barrier_eV": 2.87, "from_a_form_whose_r2SCAN_energy_is_eV": 2.93, "which_is": "Si 0.7 Å from a site of B, with a displaced B atom 2.1 Å from it. Nearest to the guest are 3 N at 1.66 to 1.72 Å and 2 B at 1.93 to 2.08 Å."}}, "path": {"about": "Structures and energies here are r²SCAN's as relaxed, before the final single points, and energies count from form A. A letter stands for all of a form's copies by symmetry, and a hop may be taken either way. Up to five of the lowest forms are listed, with those on the path. Other atoms than those named may lie well off their sites.", "forms": {"A": {"r2SCAN_energy_eV": 0.0, "is": "Si 0.3 Å from a site of B, with a displaced B atom 1.9 Å from it. Nearest to the guest are 4 N at 1.73 to 1.88 Å and 1 B at 1.94 Å."}, "B": {"r2SCAN_energy_eV": 1.2, "is": "Si on a site of B, with a displaced B atom 1.9 Å from it. Nearest to the guest are 4 N at 1.68 to 1.72 Å and 1 B at 1.92 Å."}, "C": {"r2SCAN_energy_eV": 1.26, "is": "Si on a site of B, with a displaced B atom 2.9 Å from it. Nearest to the guest are 4 N at 1.68 to 1.70 Å."}, "D": {"r2SCAN_energy_eV": 1.29, "is": "Si on a site of B, with a displaced B atom 1.8 Å from it. Nearest to the guest are 4 N at 1.71 to 1.78 Å and 1 B at 1.83 Å."}, "E": {"r2SCAN_energy_eV": 1.73, "is": "Si on a site of B, with a displaced B atom 1.7 Å from it. Nearest to the guest are 4 N at 1.71 to 1.80 Å and 1 B at 1.73 Å."}, "F": {"r2SCAN_energy_eV": 1.95, "is": "Si on a site of B, with a displaced B atom 1.8 Å from it. Nearest to the guest are 4 N at 1.71 to 1.75 Å and 1 B at 1.82 Å."}, "G": {"r2SCAN_energy_eV": 2.93, "is": "Si 0.7 Å from a site of B, with a displaced B atom 2.1 Å from it. Nearest to the guest are 3 N at 1.66 to 1.72 Å and 2 B at 1.93 to 2.08 Å."}, "H": {"r2SCAN_energy_eV": 4.88, "is": "Si between the sites. Nearest to the guest are 4 N at 1.73 to 1.93 Å and 3 B at 1.81 to 1.97 Å."}, "I": {"r2SCAN_energy_eV": 5.04, "is": "Si between the sites. Nearest to the guest are 3 N at 1.72 to 1.83 Å, 2 B at 1.74 to 1.84 Å, 1 N at 2.09 Å and 1 B at 2.13 Å."}}, "hops": [{"hop": 1, "between": ["F", "A"], "largest_moves": "B by 1.5 Å", "r2SCAN_energies_along_it_eV": [1.95, 2.5, 3.29, 1.16, 0.53, 0.0]}, {"hop": 2, "between": ["D", "F"], "largest_moves": "B by 0.9 Å", "r2SCAN_energies_along_it_eV": [1.29, 1.74, 1.75, 2.08, 1.95]}, {"hop": 3, "between": ["G", "D"], "largest_moves": "N by 0.9 Å and Si by 0.7 Å", "r2SCAN_energies_along_it_eV": [2.93, 5.08, 1.92, 1.83, 1.29]}, {"hop": 4, "between": ["H", "G"], "largest_moves": "B by 1.3 Å and Si by 1.2 Å", "r2SCAN_energies_along_it_eV": [4.88, 5.49, 5.8, 4.69, 3.29, 2.93], "is_the_highest": true}, {"hop": 5, "between": ["H", "I"], "largest_moves": "B by 0.7 Å", "r2SCAN_energies_along_it_eV": [4.88, 5.25, 5.56, 5.29, 5.04]}, {"hop": 6, "between": ["I", "I"], "largest_moves": "Si by 0.6 Å", "r2SCAN_energies_along_it_eV": [5.04, 5.16, 5.33, 5.16, 5.04]}], "a_sequence_of_hops_that_repeats": [1, 2, 3, 4, 5, 6, 5, 4, 3, 2, 1], "at_the_highest_saddle": "Nearest to the guest are 3 N at 1.72 to 1.79 Å and 3 B at 1.84 to 1.96 Å.", "in_HSE06": "Its value is from another path than this one, which comes close in r²SCAN."}, "r2SCAN_as_relaxed_by_sites_in_the_supercell_eV": {"128": 5.89, "432": 5.8, "128, for the larger cell's form and saddle": 6.03}, "structures": {"about": "The cells are the host's r²SCAN ones. The atoms are those within 4.5 Å of the guest, in Å from it, as r²SCAN relaxed them. The saddle needn't lie beside the lowest form.", "space_group": "F-43m (216)", "conventional_cell_ang": [[3.61, 0.0, 0.0], [0.0, 3.61, 0.0], [0.0, 0.0, 3.61]], "supercell_ang": [[0.0, 10.829, 10.829], [10.829, 0.0, 10.829], [10.829, 10.829, 0.0]], "lowest_form": ["Si 0.00 0.00 0.00", "N -0.91 0.75 1.26", "N -0.91 -1.26 -0.75", "N 1.48 0.70 -0.70", "N 1.02 -1.12 1.12", "B -0.60 1.31 -1.31", "B 0.80 1.60 -1.60", "B -1.83 -0.28 -1.61", "B -1.83 1.61 0.29", "B 0.07 -2.07 -1.60", "B 0.07 1.60 2.07", "B 2.09 -0.27 -1.61", "B 2.09 1.61 0.27", "B -1.75 -0.22 2.07", "B -1.75 -2.07 0.22", "B 1.91 -0.22 2.04", "B 1.91 -2.04 0.22", "N -1.03 2.57 -0.59", "N -1.03 0.59 -2.57", "B 0.09 -2.02 2.02", "N -2.72 0.66 -0.66", "N 1.00 -1.11 -2.46", "N 1.00 2.46 1.11", "N -2.63 -1.13 1.13", "N 0.99 -2.94 -0.68", "N 0.99 0.68 2.94", "N 2.88 -1.18 -0.68", "N 2.88 0.68 1.18", "N -0.82 -2.94 1.13", "N -0.82 -1.13 2.94", "B 0.05 -0.22 -3.37", "B 0.05 3.37 0.22", "B -3.57 -0.24 0.24", "B 3.75 -0.24 0.24", "N 1.21 2.55 -2.55", "B 0.09 -3.84 0.23", "B 0.09 -0.23 3.84", "N -2.70 -1.18 -2.50", "N -2.70 2.50 1.18", "N 2.91 0.66 -2.54", "N 2.91 2.54 -0.66", "N -0.82 -2.96 -2.50", "N -0.82 2.50 2.96", "N -2.65 -2.96 -0.67", "N -2.65 0.68 2.96", "B -1.79 3.41 -1.56", "B -1.79 1.56 -3.41", "B -3.57 1.57 -1.57", "N 2.80 -2.94 1.13", "N 2.80 -1.13 2.94", "N 0.99 -2.93 2.93", "B 2.01 1.58 -3.45", "B 2.01 3.45 -1.58", "B -1.74 -2.05 -3.39", "B -1.74 3.39 2.05", "B 1.90 -2.03 -3.38", "B 1.90 3.38 2.03", "B 3.77 1.59 -1.59", "N -2.66 2.48 -2.48", "B -3.56 -2.06 -1.58", "B -3.56 1.58 2.06", "N 1.00 0.68 -4.27", "N 1.00 4.27 -0.68"], "highest_saddle": ["Si 0.00 0.00 0.00", "N -0.16 0.06 1.71", "N -0.12 1.72 -0.03", "N -1.65 -0.45 -0.53", "B 1.17 -1.41 0.19", "B -0.80 1.29 1.22", "B 1.18 0.35 -1.52", "B -0.80 -1.39 -1.48", "N 2.12 -0.44 -0.58", "N 0.15 -2.30 -0.58", "N 0.15 -0.45 -2.36", "B 1.03 0.66 2.39", "B -0.85 -1.14 2.34", "B 1.05 2.47 0.57", "N 1.92 1.48 1.39", "B -0.84 2.41 -1.23", "B -2.57 -1.25 0.45", "B 2.85 0.54 0.43", "B -2.56 0.54 -1.34", "N -2.09 1.52 1.44", "N -1.66 -2.11 1.36", "N -1.66 1.45 -2.20", "N 1.92 -2.15 1.33", "B -0.76 -3.06 0.43", "B -0.76 0.54 -3.15", "N 1.94 1.44 -2.26", "B 2.94 -1.31 -1.42", "B -0.64 2.56 2.42", "B 1.05 -3.13 -1.42", "N -1.71 -2.21 -2.31", "B 1.05 -1.31 -3.22", "B -2.74 0.57 2.34", "N 0.16 1.58 3.31", "B -2.73 2.43 0.49", "N -1.78 -0.30 3.25", "N 1.92 -0.31 3.19", "N 0.18 3.43 1.46", "N 1.97 -2.20 -2.30", "N -1.75 3.32 -0.38", "N 0.10 -2.09 3.16", "B 2.80 -1.23 2.25", "N -3.53 -0.36 1.37", "N 1.92 3.28 -0.42", "N -3.52 1.46 -0.45", "B 1.01 -3.01 2.25", "B 2.82 2.36 -1.33", "N 0.11 3.25 -2.18", "N 3.73 -0.34 1.36", "N 3.73 1.46 -0.44", "B 1.01 2.35 -3.12", "N -3.49 -2.15 -0.45", "N -3.49 -0.35 -2.25", "N 0.12 -3.94 1.36", "B 2.84 -3.06 0.45", "B -2.60 -3.07 -1.36", "B -0.81 0.61 4.13", "B -2.60 -1.26 -3.17", "N 0.12 1.46 -4.04", "B 2.85 0.55 -3.17", "N -1.69 -3.96 -0.45", "B -0.79 4.23 0.51", "B 2.85 2.38 2.29", "B 1.01 -1.22 4.08", "N 3.78 -2.18 -0.46", "N -1.69 -0.35 -4.05", "N 3.79 -0.36 -2.30", "N 1.94 -3.98 -0.46", "B -4.41 0.56 0.46", "B 1.02 4.18 -1.32"]}, "notes_on_the_results": {"doubts": ["At the highest saddle the closed shell isn't the lowest electronic state. With opposite spins free to part, and no net moment, a single point is lower in r²SCAN by 0.26 eV; in HSE06, on r²SCAN's structure in the smaller cell, by 0.27 eV. At HSE06's own highest saddle no such fall was found. In r²SCAN a state with two unpaired electrons is 0.20 eV lower than the closed shell. The barrier as calculated is the closed shell's, and so may be too high, though another hop, which wasn't tested, could limit its fall."]}, "warnings_in_any_run_including_those_set_aside": {"cutoff_below_recommended": "The cutoff of 420 eV is below the recommended 500 eV.", "changed_spin": "The magnetic moment of an atom or the cell changed by 0.1 Bohr magnetons between two SCF runs.", "neb_end_point": "The first end point is at least 0.038 eV higher than another geometry on the same side of the energy maximum, so the barrier from this end point is underestimated.", "lost_moment": "An atom or the cell lost its initial magnetic moment.", "excitonic_instability": "This calculation may have missed a lower-energy state that has a band gap or unpaired electrons.", "gap_may_close": "The band gap may be spurious or overestimated because this calculation uses exact exchange with too few k-points."}, "run_times": ["a first look at one charge, with several r²SCAN relaxations side by side, in our DFT code (129 atoms): 202 s on 16 vCPUs (AMD EPYC).", "a stretch of the search, which is many r²SCAN relaxations and elastic bands, in our DFT code, 5 runs (129 to 433 atoms): 4,582 to 7,495 s each on 16 vCPUs (AMD EPYC).", "r²SCAN single point, in our DFT code, 2 runs (129 atoms): 12 to 16 s each on 16 vCPUs (AMD EPYC).", "r²SCAN single point, at the higher cutoff and on the finer mesh, in our DFT code, 4 runs (433 atoms): 58 to 78 s each on 16 vCPUs (AMD EPYC).", "relaxations in r²SCAN and then in HSE06, in our DFT code (129 atoms): 59 s on 16 vCPUs (AMD EPYC).", "elastic bands in r²SCAN and then in HSE06, with their ends' relaxations, in our DFT code, 3 runs (129 atoms): 376 to 502 s each on 16 vCPUs (AMD EPYC).", "HSE06 single point, in our DFT code (129 atoms): 34 s on 16 vCPUs (AMD EPYC).", "r²SCAN single points that test a closed shell against spin-polarised states, in our DFT code (433 atoms): 226 s on 16 vCPUs (AMD EPYC).", "r²SCAN and HSE06 single points that test a closed shell against spin-polarised states, in our DFT code, 2 runs (129 atoms): 248 to 280 s each on 16 vCPUs (AMD EPYC)."]}